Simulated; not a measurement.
{"reaction": "[MoOCl(OH)₂(H₂O)₂] + e⁻ ⇌ [MoCl(OH)₄(H₂O)]⁻", "what": "Reduction of Mo(V) with 1 × chloride, at a net charge of 0, to Mo(IV), with no proton", "ligand": {"name": "chloride", "as_a_neutral_molecule": "HCl", "SMILES_without_its_movable_protons,_and_with_its_donors_numbered": "[Cl-:1]"}, "about": "An equilibrium in water at 25 °C and infinite dilution, of the sort that decides what wet etches, cleans and polishes dissolve and keep in solution. A complex here has one central atom, and is given in its lowest form found, with whatever number of bound waters that has. Ions and ligands are crossed to fill series, so many of these species would really precipitate, polymerise or react further, or form too slowly to be seen, and none of that is considered.", "series": ["Reduction of M(V) with 1 × chloride, at a net charge of 0, to M(IV), with no proton", "Reduction of Mo(V) with 1 × L, at a net charge of 0, to Mo(IV), with no proton", "Reduction of Mo(V) with n × chloride, at a net charge of 0, to Mo(IV), with no proton", "Reduction of Mo(V) with 1 × chloride, at a net charge of q, to Mo(IV), with no proton"], "method": {"solvent": "There are two models of the water, both inside a continuum. The fuller one gives each solute 12 explicit outer waters, beyond any that are bound to its centre. The other has no outer waters. The continuum has no hydrogen bonds, and hydrates small or highly charged ions too weakly, so without outer waters a reaction that neutralises charge is often too favourable by many powers of ten.", "structures": "The learned potential OrbMol-v2, with a cheap continuum and corrections from DFT, searched the number of bound waters, the donors, the protons' places, the shape and the conformation. The lowest forms were then relaxed in B3LYP-D4 by PySCF, in C-PCM water with SMD's radii, with def2-SVP on H to F, def2-TZVP on heavier atoms (less the main groups' f functions), and diffuse functions on N, chalcogens and halogens. They were ranked by their free energy in ωB97M-V, the main method, less 8 kJ/mol for each bound water, which is our estimate of its gain from outer waters. The lowest was given outer waters, as were any close second and any likely form with one or two more bound waters, which may last only among outer ones. The lowest of those was then taken, by that method and the potential's vibrations, or by DFT's own where those were in doubt. It's used in every method. The model with no outer waters uses the form from which that cluster was begun, which needn't be its own lowest. Except under its clusters, a species is described below as it is with no outer waters.", "outer_waters": "The learned potential searched about 250 arrangements of the outer waters on that form, and B3LYP-D4 relaxed the whole of the likeliest cluster in which the solute keeps its protons and ligands. Its vibrations are from one-sided differences of DFT's forces, less the potential's estimate of their anharmonic error. A solute X has the chemical potential of X(H₂O)₁₂, less that of (H₂O)₁₂ at a twelfth of the liquid's concentration. One minimum so stands for the liquid's many arrangements. Bound waters may come off as it relaxes, which leaves more than 12 outer ones, and those further ones are subtracted at water's own chemical potential. The solute's conformation isn't searched again among the waters, so it may keep an inner hydrogen bond that they would really open. A free ligand, or an ion with only water's ligands, usually has the mean of two or three independent searches. Any CCSD(T) value with outer waters is ωB97M-V's, plus what CCSD(T) changes in the reaction without them, in which each proton is for this counted as H₃O⁺ less H₂O. There is none if a species has another form among the waters.", "free_energies": "All methods share the terms for nuclear motion: a rigid rotor with B3LYP-D4's unscaled harmonic vibrations, from differences of its forces, with Grimme's free-rotor entropy for modes under about 100 cm⁻¹. Small imaginary wavenumbers, which waters' nearly free turns often give, count as real. The terms include the spin's multiplicity and the symmetry number, which for a complex and its clusters is that of its donors on the nearest ideal polyhedron, halved if it's chiral and its ligand isn't. A linear complex has the whole molecule's, if that is larger. Other forms, conformers and orbital degeneracy aren't counted. Solutes are at 1 mol/L, and water is the pure liquid.", "stand_ins": "So it searched again, with a closed-shell element standing in for the centre, for the outer waters of [MoOCl(OH)₂(H₂O)₂], and for the forms and outer waters of [MoCl(OH)₄(H₂O)]⁻. DFT relaxed both results with the real element, and the second was taken if it was clearly lower or a new form.", "energies": "Final energies are single points by PySCF, in the def2-TZVPD basis with density fitting, in SMD's continuum of water at 25 °C, with SMD18's radii for Br and I and at least 2 Å for each metal. Elements past Kr have def2's scalar-relativistic core potentials, and there is no other relativity, no spin–orbit coupling and no counterpoise correction. The second continuum is C-PCM, with 1.2 times the van der Waals radii (1.32 Å for H, and at least 2.4 Å for metals) and no surface tensions. The values in a vacuum are on the same structures. There most ions with two or more negative charges don't bind their last electrons, which only the basis holds in. Open shells are unrestricted. Several fillings of the centre's open shell were tried where its levels lie close.", "water": "With outer waters, a water molecule's chemical potential is the step from (H₂O)₁₂ to (H₂O)₁₃, by the means of about 16 searches of each. Without them, it's that of one molecule in the continuum, at 55.34 mol/L.", "protons": "With outer waters, the proton's chemical potential is calculated, as the step from (H₂O)₁₂ to H⁺(H₂O)₁₂. Without them it isn't calculated: its hydration free energy is −1112.5 kJ/mol, which Tissandier and colleagues derived from measurements (as given by Kelly, Cramer and Truhlar, J. Phys. Chem. B 111, 408).", "electrons": "The electron is at the standard hydrogen electrode, with H₂ gas at 1 bar calculated in the same method.", "properties": "Charges, spins and Wiberg's bond orders are of ωB97M-V's orbitals in SMD, in intrinsic atomic orbitals that are built on the free atoms' Hartree–Fock orbitals. The frontier levels are that calculation's too, where the lowest empty one is often a diffuse state, and the dipole is about the centre of mass.", "tests": "Of 464 species that were searched again with twice the starts, 13 came out over 14 kJ/mol lower with outer waters, which is 2.5 powers of ten in a constant, and 13 as much higher. The largest fall was 25 kJ/mol. Of 925 searches of outer waters on ions that had several, 1 ended over 25 kJ/mol above their middle one, or the lower of two. Such a stray is left out, but wouldn't be noticed in a complex with a ligand, which nearly always has only one. In 189 reactions with no outer waters, ωB97M-V/def2-QZVPPD was 2.9 kJ/mol from the main method on average (4.2% of their free energies' mean size). In 189 reactions with no outer waters, ωB97M-V by Psi4 was 0.9 kJ/mol from the main method on average (1.3% of their free energies' mean size).", "runs": "The runs below include those on rival forms, whose warnings needn't apply to the forms that are used."}, "results": [{"model": "with 12 outer waters", "equation": "[MoOCl(OH)₂(H₂O)₂] + e⁻ ⇌ [MoCl(OH)₄(H₂O)]⁻", "known_error": "Against 76 potentials that were measured, or follow from measured constants, ωB97M-V's values with 12 outer waters were 0.20 V off on average (34% of their mean size), with a mean error of +0.12. The other methods' average misses were: PBE0-D3(BJ) 0.19, r²SCAN-D4 0.31, CCSD(T) 0.08 (on 12). Between like-charged cases that differ only in the ion or the ligand, the 104 changes were off by 35% of their measured mean size, and 96% of the 83 of 0.2 V or more had the right sign. Within one oxidation state, the 46 changes were off by 14% of their measured mean size, and 100% of the 35 of 0.2 V or more had the right sign. The check of ωB97M-V, whose marks were 0.3 V, 50% and 85%, was passed. For the 5 with this case's charges, the mean error was +0.05, with a standard deviation of 0.33. For the 6 with this ligand, the mean error was +0.02, with a standard deviation of 0.19. Too few have this ion to give an error for those.", "scatter": "Independent searches of one solute's outer waters scatter by about 6 kJ/mol, which here is a standard deviation of about 0.08 in the value.", "standard potential against the hydrogen electrode, in V": {"ωB97M-V": -0.36, "PBE0-D3(BJ)": -0.41, "r²SCAN-D4": -0.62}, "agreement": "The 3 methods agree in sign, and span 0.26, or 72% of ωB97M-V's value. They share the structures and the model of the water, whose errors aren't in that spread."}, {"model": "with no outer waters", "equation": "[MoOCl(OH)₂(H₂O)₂] + e⁻ ⇌ [MoCl(OH)₄(H₂O)]⁻", "known_error": "Against 76 potentials that were measured, or follow from measured constants, ωB97M-V's values with no outer waters were 0.47 V off on average (83% of their mean size), with a mean error of +0.43. The other methods' average misses were: PBE0-D3(BJ) 0.36, r²SCAN-D4 0.27, LC-ωPBE-D3(BJ) 0.44, CCSD(T) 0.29 (on 12). Between like-charged cases that differ only in the ion or the ligand, the 104 changes were off by 29% of their measured mean size, and 99% of the 83 of 0.2 V or more had the right sign. Within one oxidation state, the 46 changes were off by 18% of their measured mean size, and 100% of the 35 of 0.2 V or more had the right sign. The check of ωB97M-V, whose marks were 0.3 V, 50% and 85%, was missed. For the 5 with this case's charges, the mean error was +0.32, with a standard deviation of 0.23. For the 6 with this ligand, the mean error was +0.51, with a standard deviation of 0.38. Too few have this ion to give an error for those.", "standard potential against the hydrogen electrode, in V": {"ωB97M-V": -0.39, "PBE0-D3(BJ)": -0.64, "r²SCAN-D4": -0.83, "LC-ωPBE-D3(BJ)": -0.5}, "agreement": "The 4 methods agree in sign, and span 0.44, or 113% of ωB97M-V's value. They share the structures and the model of the water, whose errors aren't in that spread.", "in_another_continuum": {"ωB97M-V in C-PCM": -0.39}}], "free_energy's_parts_kJ_per_mol, with H₂ as the reductant": {"ωB97M-V energy in a vacuum": 1347.4, "ωB97M-V SMD solvation": -179.1, "the protons' cited hydration": -1112.5, "B3LYP-D4 nuclear motion, with spin and symmetry": -18.4, "total with no outer waters": 37.4, "ωB97M-V change to the model with outer waters": -2.6, "total with 12 outer waters": 34.8}, "species": [{"species": "[MoOCl(OH)₂(H₂O)₂]", "spin": "doublet", "spins_tried": ["doublet"], "ωB97M-V_⟨S²⟩": 0.756, "coordination_number": 6, "shape": "distorted octahedral", "opposite_each_other": ["Cl and OH", "H₂O and O", "H₂O and OH"], "bonds_to_the_centre": [{"donor": "Cl", "B3LYP-D4_lengths_Å": [2.431], "ωB97M-V_bond_orders": [0.56]}, {"donor": "O", "B3LYP-D4_lengths_Å": [1.683], "ωB97M-V_bond_orders": [1.89]}, {"donor": "OH", "B3LYP-D4_lengths_Å": [1.929, 1.937], "ωB97M-V_bond_orders": [0.78, 0.73]}, {"donor": "H₂O", "B3LYP-D4_lengths_Å": [2.206, 2.406], "ωB97M-V_bond_orders": [0.28, 0.17]}], "ωB97M-V_charges_e": {"Mo": 1.71, "Cl": -0.57, "H₂O, on average": 0.15, "OH, on average": -0.44, "O": -0.55}, "ωB97M-V_spin_on_the_centre": 0.98, "most_positive_proton": {"on": "O", "ωB97M-V_charge_e": 0.445, "B3LYP-D4_bond_length_Å": 0.974}, "ωB97M-V_levels_eV": {"highest filled": -9.104, "lowest empty": -0.309}, "ωB97M-V_dipole_D": 10.57, "ωB97M-V_SMD_solvation_energy_kJ_per_mol": -132.1, "B3LYP-D4_zero_point_energy_kJ_per_mol": 207.9, "symmetry_number": 0.5, "searched": {"relaxations by the learned potential": 132, "constitutions ranked by DFT": 7, "forms that DFT began to relax": 7}, "other_forms": [{"form": "[MoOCl(OH)₂(H₂O)]", "spin": "doublet", "shape": "square pyramidal", "donors": {"Cl": 1, "O": 1, "OH": 2, "H₂O": 1}, "free_energy_above_it_with_no_outer_waters_kJ_per_mol": {"ωB97M-V": 4.4, "PBE0-D3(BJ)": -1.5, "r²SCAN-D4": 4.1, "LC-ωPBE-D3(BJ)": 1.5}}], "B3LYP-D4_harmonic_wavenumbers_cm⁻¹": "21 96 111 128 145 160 176 189 221 234 243 269 283 302 333 346 387 453 557 572 619 659 750 779 979 1567 1577 3721 3748 3750 3757 3794 3829", "B3LYP-D4_atoms_Å": "Mo 0.000 0.000 0.000; Cl -1.028 1.982 -0.962; O 1.960 0.988 -0.219; O 0.005 1.549 1.841; O -1.691 -0.596 0.713; O 0.188 -0.891 -1.416; O 0.891 -1.024 1.382; H 2.612 0.800 0.479; H 1.990 1.949 -0.367; H 0.018 2.500 1.647; H 0.726 1.398 2.473; H -2.480 -0.139 0.377; H 0.317 -1.550 1.964", "its_clusters_with_outer_waters": [{"hydrogen_bonds_given_to_the_outer_waters": 5, "hydrogen_bonds_taken_from_them": 5, "ωB97M-V_charge_on_them_e": 0.17, "B3LYP-D4_bonds_to_the_centre_Å": {"Cl": [2.467], "O": [1.687], "OH": [1.938, 1.958], "H₂O": [2.147, 2.332]}, "ωB97M-V_chemical_potential_less_that_with_no_outer_waters_kJ_per_mol": -5.0}], "the_first_cluster's_B3LYP-D4_atoms_Å": "Mo 0.000 0.000 0.000; Cl -0.728 2.349 0.200; O 1.957 0.620 0.629; O -0.196 0.264 2.309; O -1.852 -0.562 0.085; O 0.348 0.064 -1.650; O 0.599 -1.797 0.496; H 2.508 0.002 1.178; H 2.590 1.147 0.050; H -0.076 1.177 2.610; H 0.421 -0.298 2.863; H -2.051 -1.484 -0.223; H 0.096 -2.314 1.174; O 3.683 2.056 -0.701; H 3.114 2.837 -0.902; H 3.949 1.650 -1.567; O 3.109 -2.579 -0.087; H 3.174 -3.546 -0.079; H 2.172 -2.369 0.175; O 4.462 0.707 -2.921; H 4.253 1.107 -3.779; H 3.851 -0.072 -2.842; O 2.735 -1.364 -2.576; H 1.897 -0.907 -2.380; H 2.945 -1.840 -1.740; O 1.789 3.999 -1.098; H 1.024 3.546 -0.690; H 1.897 4.812 -0.581; O -0.575 -3.097 2.570; H -0.792 -4.038 2.498; H -1.440 -2.617 2.633; O 5.393 1.087 1.289; H 5.583 1.750 1.970; H 4.828 1.550 0.630; O -2.828 -1.549 2.499; H -2.516 -1.047 1.709; H -2.808 -0.908 3.225; O 1.401 -1.369 3.673; H 0.922 -2.160 3.355; H 2.227 -1.313 3.146; O -2.549 -3.071 -0.811; H -2.758 -3.638 -0.053; H -1.667 -3.384 -1.131; O 3.664 -0.930 2.032; H 4.377 -0.269 1.857; H 3.726 -1.606 1.321; O 0.022 -3.525 -1.618; H 0.443 -4.373 -1.413; H 0.319 -2.914 -0.905"}, {"species": "[MoCl(OH)₄(H₂O)]⁻", "spin": "triplet", "spins_tried": ["triplet", "singlet"], "ωB97M-V_⟨S²⟩": 2.009, "coordination_number": 6, "shape": "distorted octahedral", "opposite_each_other": ["Cl and OH", "H₂O and OH", "OH and OH"], "bonds_to_the_centre": [{"donor": "Cl", "B3LYP-D4_lengths_Å": [2.505], "ωB97M-V_bond_orders": [0.45]}, {"donor": "OH", "B3LYP-D4_lengths_Å": [1.931, 1.97, 1.971, 2.032], "ωB97M-V_bond_orders": [0.82, 0.72, 0.71, 0.6]}, {"donor": "H₂O", "B3LYP-D4_lengths_Å": [2.349], "ωB97M-V_bond_orders": [0.21]}], "ωB97M-V_charges_e": {"Mo": 1.6, "Cl": -0.67, "OH, on average": -0.51, "H₂O": 0.12}, "ωB97M-V_spin_on_the_centre": 1.86, "most_positive_proton": {"on": "O", "ωB97M-V_charge_e": 0.427, "B3LYP-D4_bond_length_Å": 0.971}, "ωB97M-V_levels_eV": {"highest filled": -7.884, "lowest empty": 0.683}, "ωB97M-V_dipole_D": 7.32, "ωB97M-V_SMD_solvation_energy_kJ_per_mol": -311.2, "B3LYP-D4_zero_point_energy_kJ_per_mol": 203.3, "symmetry_number": 1, "searched": {"relaxations by the learned potential": 528, "constitutions ranked by DFT": 23, "forms that DFT began to relax": 27}, "other_forms": [{"form": "[MoCl(OH)₄]⁻", "spin": "triplet", "shape": "trigonal bipyramidal", "donors": {"Cl": 1, "OH": 4}, "free_energy_above_it_with_no_outer_waters_kJ_per_mol": {"ωB97M-V": -10.3, "PBE0-D3(BJ)": -17.4, "r²SCAN-D4": -10.9, "LC-ωPBE-D3(BJ)": -13.7}}, {"form": "[MoOCl(OH)₂(H₂O)]⁻", "spin": "singlet", "shape": "trigonal bipyramidal", "donors": {"Cl": 1, "H₂O": 1, "OH": 2, "O": 1}, "free_energy_above_it_with_no_outer_waters_kJ_per_mol": {"ωB97M-V": 12.5, "PBE0-D3(BJ)": 24.9, "r²SCAN-D4": 42.4, "LC-ωPBE-D3(BJ)": 30.4}}], "B3LYP-D4_harmonic_wavenumbers_cm⁻¹": "99 112 128 131 140 174 188 201 208 225 237 253 256 364 400 446 448 496 528 560 592 616 730 739 747 787 1559 3740 3749 3760 3762 3786 3829", "B3LYP-D4_atoms_Å": "Mo 0.000 0.000 0.000; Cl -1.654 -1.878 0.105; O 1.292 1.566 -0.086; O -1.425 1.231 -0.578; O 1.139 -0.903 1.331; O 0.695 -0.689 -1.664; O -0.788 0.869 2.035; H -0.698 0.258 2.784; H 0.796 -1.756 1.644; H 0.257 -1.505 -1.960; H 2.199 1.320 0.148; H -2.307 0.830 -0.643; H -1.724 1.129 2.016", "forms_compared_with_outer_waters": {"about": "Each is from its own search, and as DFT left it. Their free energies are by ωB97M-V and the learned potential's vibrations, and are unsure by about 10 kJ/mol. ", "forms": [{"form": "[MoCl(OH)₄(H₂O)]⁻", "spin": "triplet", "shape": "octahedral", "donors": {"Cl": 1, "OH": 4, "H₂O": 1}, "free_energy_kJ_per_mol": 0}, {"form": "[MoCl(OH)₄]⁻", "spin": "triplet", "shape": "trigonal bipyramidal", "donors": {"Cl": 1, "OH": 4}, "free_energy_kJ_per_mol": 17}]}, "its_clusters_with_outer_waters": [{"hydrogen_bonds_given_to_the_outer_waters": 6, "hydrogen_bonds_taken_from_them": 8, "ωB97M-V_charge_on_them_e": -0.25, "B3LYP-D4_bonds_to_the_centre_Å": {"Cl": [2.519], "OH": [1.928, 1.965, 1.994, 2.062], "H₂O": [2.25]}, "ωB97M-V_chemical_potential_less_that_with_no_outer_waters_kJ_per_mol": -14.7}], "the_first_cluster's_B3LYP-D4_atoms_Å": "Mo 0.000 0.000 0.000; Cl -1.309 -2.149 0.113; O 1.101 1.743 -0.013; O -1.064 0.680 -1.506; O 0.685 -0.291 1.850; O 1.423 -0.841 -0.992; O -1.708 0.970 1.097; H -1.795 0.868 2.076; H 0.274 -0.995 2.388; H 1.251 -1.713 -1.422; H 1.979 1.566 0.373; H -1.856 0.168 -1.777; H -1.913 1.916 0.887; O 3.292 0.550 1.661; H 3.468 1.128 2.417; H 2.411 0.150 1.854; O 1.416 3.161 -2.203; H 1.332 2.657 -1.334; H 2.102 3.829 -2.055; O 0.585 1.803 3.637; H 0.480 2.582 3.040; H 0.719 1.057 3.001; O -1.155 -1.976 3.376; H -1.479 -2.150 2.473; H -1.518 -1.093 3.604; O 0.365 3.738 1.649; H 0.649 3.024 1.014; H -0.572 3.876 1.406; O 0.349 -0.960 -4.470; H 0.990 -0.294 -4.110; H 0.614 -1.095 -5.392; O -3.289 -0.978 -2.104; H -2.874 -1.588 -1.462; H -3.171 -1.412 -2.963; O -1.863 0.697 3.816; H -1.018 1.205 3.940; H -2.548 1.163 4.317; O 0.996 -2.998 -2.720; H 0.766 -2.338 -3.420; H 1.848 -3.366 -2.997; O -1.387 3.268 -2.081; H -1.314 2.286 -1.921; H -0.447 3.522 -2.192; O -2.181 3.576 0.471; H -3.080 3.932 0.528; H -1.935 3.584 -0.495; O 2.171 0.627 -3.196; H 1.947 1.560 -2.987; H 1.988 0.142 -2.354"}], "run_times": ["a search by a learned potential (OrbMol-v2, with a cheap continuum), with single points and forces by B3LYP-D4 in C-PCM water in PySCF, 3 runs (13 atoms): 173 to 246 s each on 8 vCPUs (AMD EPYC, Intel Xeon).", "relaxation of the likeliest forms by B3LYP-D4 in C-PCM water, in PySCF, 5 runs (13 atoms): 214 to 544 s each on 8 vCPUs (AMD EPYC, Intel Xeon).", "a search by a learned potential (OrbMol-v2, with a cheap continuum), with single points by B3LYP-D4 in C-PCM water in PySCF (3 atoms): 18 s on 8 vCPUs (AMD EPYC).", "relaxation of the likeliest forms by B3LYP-D4 in C-PCM water, in PySCF (3 atoms): 17 s on 4 vCPUs (AMD EPYC).", "vibrations by B3LYP-D4 in C-PCM water, in PySCF, 3 runs (2 to 10 atoms): 5 to 164 s each on 4 vCPUs (AMD EPYC).", "def2-TZVPD single points in PySCF, in four functionals in SMD water, and in ωB97M-V also in C-PCM and a vacuum, 13 runs (2 to 13 atoms): 5 to 425 s each on 4 vCPUs (AMD EPYC).", "vibrations by B3LYP-D4 in C-PCM water, in PySCF, 4 runs (10 to 13 atoms): 95 to 213 s each on 16 vCPUs (AMD EPYC).", "a search of outer waters by a learned potential (OrbMol-v2, with a cheap continuum), 3 runs (46 to 49 atoms): 508 to 944 s each on 32 vCPUs (AMD EPYC, Intel Xeon).", "relaxation with outer waters by B3LYP-D4 in C-PCM water, in PySCF, 6 runs (46 to 49 atoms): 770 to 1,213 s each on 16 vCPUs (AMD EPYC, Intel Xeon).", "a search of outer waters by a learned potential (OrbMol-v2, with a cheap continuum), with a closed-shell stand-in for the centre, 3 runs (46 to 49 atoms): 1,151 to 1,239 s each on 32 vCPUs (AMD EPYC).", "vibrations with outer waters by B3LYP-D4 in C-PCM water, in PySCF, 6 runs (49 atoms): 1,523 to 1,834 s each on 32 vCPUs (AMD EPYC, Intel Xeon).", "def2-TZVPD single points in PySCF, in three functionals in SMD water, 3 runs (46 to 49 atoms): 931 to 1,816 s each on 16 vCPUs (AMD EPYC, Intel Xeon).", "a search by a learned potential (OrbMol-v2, with a cheap continuum and a closed-shell stand-in for the centre), with single points and forces by B3LYP-D4 in C-PCM water in PySCF, 2 runs (13 atoms): 162 to 183 s each on 8 vCPUs (AMD EPYC).", "relaxation by B3LYP-D4 in C-PCM water, in PySCF (2 atoms): 17 s on 4 vCPUs (AMD EPYC)."]}